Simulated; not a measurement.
{"formula": "Bi2O2(SeO4)", "space_group": "Ccce", "property": "point defect", "of": {"defect": "O vacancy", "site": ["O", "16i", 0.1569, 0.1803, 0.4063]}, "method": {"name": "r²SCAN supercell at one k-point, searched from several starting structures in PBEsol, corrected for its size, and set against HSE06's band edges", "program": "VASP 6.6.1, with our DFT code for the band edges and the permittivity, and pydefect 0.10.1 for the correction", "known_error": "Seven anion vacancies' levels were 0.6 eV from measured ones on average; formation energies were 0.5 eV off for Schottky and Frenkel pairs, nearly all in halides, and a like calculation of neutral oxygen vacancies was 0.8 eV off."}, "notes": ["Only the nearest neighbours are listed, so longer bonds may be left out. In such a compound of Bi, HSE06's gap may be too wide as well as too narrow, and the levels' depths err with it. The edges' error also passes into the formation energies of charged states, and of those with a shallow or localised carrier.", "The remaining notes are on the crystal's structure and ground state.", "With spin–orbit coupling a gap in r²SCAN is usually too narrow, so it needn't be nearer the real one than the gap without."], "caution": "Some of these results are doubtful; see the notes after them.", "values": {"host_band_gap_eV": 3.53, "stable_charges": [2, 0], "further_charges_may_be_stable": true, "transition_levels": [{"charges": "+2/0", "above_valence_band_eV": 1.14, "below_conduction_band_eV": 2.39}], "formation_energy_with_fermi_level_at_valence_band_top_eV": {"+2": -2.05, "0": 0.23}, "formation_energy_with_fermi_level_in_mid_gap_eV": 0.23, "growth_for_these_energies": {"chemical_potentials_from_elements_at_0_K_eV": {"O": -0.28}, "in_equilibrium_with": ["the phases into which the crystal would decompose, in its place", "solid Bi₁₄O₁₆(SeO₄)₅ (structure by analogy)", "solid Bi₂O(SeO₄)₂ (structure by analogy)", "solid Bi₂O₂(SeO₃) from the Materials Project"]}}, "structure": {"origin_choice": 2, "cell": {"a": 5.727, "b": 15.221, "c": 5.746}, "sites": [["Bi", "8f", 0, 0.5788, 0.25], ["Se", "4a", 0, 0.25, 0.25], ["O", "8h", 0.25, 0, 0.0116], ["O", "16i", 0.1569, 0.1803, 0.4063]], "relaxed_in": "r²SCAN", "starting_structure": "a guess, made by putting other elements into another crystal's structure, and relaxing or resizing it with learned potentials"}, "ground_state": {"method": "r²SCAN", "program": "our DFT code", "energy_above_hull_meV_per_atom": 9, "magnetic_order": "none"}, "notes_on_the_results": {"notes": ["Charges from +2 to 0 were calculated, in a supercell of 72 atoms whose images lie 10.0 Å apart. There, at one mean-value k-point, away from Γ, VASP relaxed seven defect structures with PBEsol, and then, with r²SCAN, the best at each charge that the defect held. A relaxation stops, often at its first step in the second functional, once it is predicted to gain under 4 meV more in the first or 8 meV in the second, and that gain is counted. One that runs out of steps may have up to 50 meV left. The size correction (after Kumagai and Oba) uses a static permittivity of 23 to 63 by axis. Of two sites it is on the one that is lowest at a charge of +2, by 0.39 eV in PBEsol. Its other charges were started only there, and on another site its levels may differ.", "Aligned by the mean electrostatic potential, HSE06's valence-band top lies 0.53 eV below r²SCAN's, and its conduction-band bottom 0.29 eV above r²SCAN's, whose gap is 2.70 eV with the supercell's settings. These values leave out spin–orbit coupling, which narrows the ground state's gap by 0.48 eV. Unless it is said below, a deep level stays put while those edges move, so its depth changes by that edge's shift.", "The level (+2/0) takes more than one electron at once (negative U), and there the charge +1 lies 0.24 eV higher.", "At a charge of +2, one O atom nearby moves 1.6 Å, to lie between two empty sites, and then has 1 Se at 1.63 Å. At a charge of 0, its nearest Se (at first 1.65 Å away) moves about 0.05 Å inwards.", "By these energies the crystal can't form from O₂ at 1000 K and 1 bar (−1.10 eV for O), so, of the growths that its competing phases allow, the one that needs the least of that gas is taken, whether or not it is the best. These energies put the crystal 9 meV per atom above its competing phases of other formulas, which is within the functional's error, so it is taken as level with them, which narrows the chemical potentials' range or fixes them.", "At a charge of +2 the defect can capture an electron from the conduction-band bottom, which frees 2.14 eV. Its luminescence isn't settled, since its level (+2/+1) turns on whether one of its orbitals moves with a band edge, which is in doubt, so these numbers are only for information. The atoms then rearrange, by 11.0 amu^½ Å in mass-weighted distance, and give 2.00 eV to phonons, so the emission peaks at 0.15 eV. Of that relaxation, 0.32 eV is the correction for the cell's size, mostly for the ions' polarisation beyond it. The motion and its forces are only those within the cell. An atom moves by 1.5 Å or more, so that distance is too long if a like site lies nearer. By the forces that set off that motion, the phonons' mean energy is 30 meV, and so the Huang–Rhys factor is 66. That makes the band 0.58 eV wide at half its height in the cold, and 0.80 eV at 300 K. The two states' parabolas cross 0.00 eV up, which is the classical barrier to capture without light. Any error in HSE06's gap passes into these energies. This capture is at the level (+2/+1), 1.38 eV above the valence-band top and 2.14 eV below the conduction-band bottom. That isn't among the levels above, since the state at a charge of +1 misses being stable by 0.24 eV where it comes nearest. In that state, with one unpaired electron and 66% of the atoms' spin on three O and one Se, one O atom nearby moves 2.2 Å, into the empty site (so that the vacancy is then on that atom's site), and then has 1 Se at 1.67 Å.", "No run was made at a negative charge, since the search stops where PBEsol shows no level of the defect's own for more electrons, so such a state isn't ruled out. Not every starting structure settled in the search for a distortion that traps an electron at a charge of +2, so a lower state at a charge of +1 may have been missed.", "These further numbers aren't settled. At a charge of +1 the search for a trapped electron found one that is bound by 1.94 eV, but its level reached the gap's other edge, where this method can't follow it. The distortion that traps the electron costs 1.05 eV, so that its light would peak at 0.53 eV.", "These numbers aren't settled, and are only for information. With the Fermi level at the valence-band top, the formation energy came out at −0.66 eV at a charge of +1.", "With the Fermi level less than 1.02 eV above the valence-band top its energy is below zero, so it would form until it had pushed the Fermi level back.", "The remaining notes are on the crystal's structure and ground state.", "Without spin–orbit coupling, a wide gap in r²SCAN of an oxide of Bi is typically within about 10% of the measured edge of absorption."]}, "run_times": {"this_property": ["Our DFT code, r²SCAN single point, 2 runs (18 atoms): 10 s (36 k-points) and 22 s (160 k-points) on 4 vCPUs (AMD EPYC).", "Our DFT code, HSE06 single point with band energies (18 atoms, 36 k-points, bands at 3 k-points): 70 s on 16 vCPUs (AMD EPYC).", "Our DFT code, r²SCAN single point with band energies (18 atoms, 72 k-points, bands at 4 k-points): 17 s on 4 vCPUs (AMD EPYC).", "Our DFT code, r²SCAN DFPT Γ-point phonons, permittivity and Born charges with their ground state (18 atoms, 75 k-points, further k-points of its own for the field's response): 56 s on 16 vCPUs (AMD EPYC).", "pydefect, finite-size charge corrections, 15 runs: 2 to 5 s each on 4 vCPUs (AMD EPYC), summing to 48 s.", "Its runs, timed or not, include those on the perfect crystal, and any on an element, but not those behind its hull of competing phases."]}}